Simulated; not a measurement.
{"material": "amorphous C₆₃H₂₂Si₉N₆ at 2.760 g/cm³", "nominal_atomic_percent": {"C": 63.0, "H": 22.0, "N": 6.0, "Si": 9.0}, "how_its_cells_were_made": "Learned potentials (NEPs) cooled 6 melts of about 117 atoms (starting temperature 4000 K) at 8.8 to 35 K/ps, at the stated density. Of several coolings of each, the amorphous one of lowest energy was annealed by the learned potential PET-MAD. The amorphous ones were 5 from NEP89. VASP, in r²SCAN+rVV10 without spin, then relaxed each glass's atoms at 0 K. Springs hindered gas molecules from forming while it was hot. The density is an input. So fast a quench leaves far more dangling bonds than a real film has, and the composition may really crystallise or unmix.", "remarks": ["Some of these results are doubtful; see the notes after them."], "cells": 5, "density": {"method": "It's an input.", "g_per_cm3": 2.76}, "pressure": {"method": "The static pressure at that density, in r²SCAN+rVV10 by our DFT code.", "known_error": "It was within 1.5 GPa of VASP's in 19 films. It depends on the quench, and isn't a prediction of a deposited film's stress.", "caution": "Some of these results are doubtful; see the notes after them.", "gpa": 17.3, "notes_on_the_results": {"caution": ["At this density the quenched network is strongly compressed, so the values below aren't those of a film that is free of stress."]}}, "thermal_conductivity": {"method": "Calculated by the harmonic theory of Allen and Feldman, in r²SCAN+rVV10 without spin, by our plane-wave PAW DFT code. That relaxed each cell's atoms again at its volume, to 0.003 eV/Å, and found its force constants by perturbation theory, at 500 eV and the k-point (¼, ¼, ¼). They were interpolated to 4×4×4 wavevectors, with the long-ranged forces of the Born charges. Those forces are left out in cells 1, 3, 4 and 5, where the filled and empty levels at that k-point, which may be a defect's, lie within 0.5 eV, and the levels there are smeared by 0.05 eV. A mode's diffusivity sums its couplings to the others by the heat flux, and we gave that sum's delta function a Gaussian's standard deviation of 2.5 to 2.6 meV, which is four spacings of the lower half of the modes. The modes have Bose–Einstein statistics, and the structure is frozen at every temperature. Anharmonicity, the long free paths of sound waves, any electrons' heat and a film's interfaces are left out.", "known_error": "It failed its check, and can read far too low. For 17 films of silicon nitride, silicon and carbon at room temperature, it gave a median 0.7 of the measured value, and 0.4 to 1.0 for eight in ten. It told them apart no better than one constant does. Hydrogenated silicon came out at a third of the measured value, and a bulk diamond-like carbon at under a tenth. Three carbon films read 0.8 to 1.5 at room temperature, and 0.4 to 0.9 at 100 K.", "numerical_tests": "In tests on ten networks' cells, more k-points moved the value at 300 K by 1% or less, and the Born charges' forces by up to 3%. Twice the atoms raised silicon's by 11%. VASP's force constants, with our own sum, agreed within about 1% in one cell.", "cautions": ["Some of these results are doubtful; see the notes after them."], "at_300_k_w_per_m_k": 1.44, "its_standard_error_over_the_cells": 0.01, "by_cell_at_300_k_w_per_m_k": {"1": 1.43, "2": 1.46, "3": 1.47, "4": 1.43, "5": 1.41}, "thermal_diffusivity_at_300_k_mm2_per_s": 0.691, "by_temperature_w_per_m_k": {"100 K": 0.409, "150 K": 0.72, "200 K": 1.0, "250 K": 1.24, "300 K": 1.44, "400 K": 1.73, "500 K": 1.92, "600 K": 2.04}, "notes_on_the_results": {"cautions": ["In every cell, halving or doubling the Gaussian changes the value at 100 K by 19 to 28%."]}}, "minimum_thermal_conductivity": {"method": "Cahill and Pohl's formula, for comparison, with the speeds of sound from Voigt's averages of VASP's r²SCAN+rVV10 elastic constants. For those a learned potential proposed how the ions follow a strain.", "known_error": "For 17 films, the value at 300 K was a median 0.75 of the measured one, and 0.55 to 1.5 for eight in ten. It told them apart no better than one constant does.", "longitudinal_and_transverse_speeds_km_per_s": [12.5, 7.14], "at_300_k_w_per_m_k": 1.9, "at_high_temperature_w_per_m_k": 4.2}, "thermodynamics": {"method": "Our harmonic sums over the same r²SCAN+rVV10 modes of our DFT code, at constant volume.", "known_error": "They weren't checked against measurements. They leave out anharmonicity, expansion, the glass transition and the configurational entropy.", "heat_capacity_j_per_g_k": {"100 K": 0.121, "150 K": 0.266, "200 K": 0.428, "250 K": 0.594, "300 K": 0.755, "400 K": 1.04, "500 K": 1.27, "600 K": 1.44}, "vibrational_entropy_at_300_k_j_per_k_and_mole_of_atoms": 5.12, "zero_point_energy_mev_per_atom": 192.0}, "vibrations": {"method": "Our sums over the same harmonic r²SCAN+rVV10 modes and Allen–Feldman diffusivities of our DFT code, with the cells pooled. A participation ratio is 1 where all atoms share a mode's energy equally.", "known_error": "They weren't checked against measurements. In four cells of various glasses, VASP's wavenumbers agreed within about 5 cm⁻¹ (root mean square). So small a cell describes the lowest band poorly, and overstates a localised mode's participation ratio.", "columns": ["per cent of the modes", "their mean diffusivity in mm²/s", "per cent of the conductivity at 300 K", "their mean participation ratio at Γ", "per cent of the infrared intensity at Γ, by the Born charges of cell 2"], "by_wavenumber_per_cm": {"0 to 200": [2.6, 1.806, 19.6, 0.24, 0.5], "200 to 400": [11.5, 0.87, 35.8, 0.33, 4.0], "400 to 600": [13.9, 0.647, 24.6, 0.4, 11.1], "600 to 800": [14.4, 0.493, 13.0, 0.4, 15.4], "800 to 1000": [13.1, 0.319, 4.7, 0.3, 21.2], "1000 to 1200": [13.9, 0.19, 1.7, 0.25, 20.2], "1200 to 1400": [14.0, 0.103, 0.5, 0.18, 10.7], "1400 to 1600": [7.2, 0.036, 0.0, 0.09, 10.9], "1600 to 1800": [2.1, 0.014, 0.0, 0.04, 1.3], "1800 to 2000": [0.1, 0.0, 0.0, 0.01, 0.0], "2000 to 2200": [0.1, 0.0, 0.0, 0.01, 0.0], "2200 to 2400": [0.2, 0.0, 0.0, 0.01, 0.0], "2400 to 2600": [0.2, 0.0, 0.0, 0.01, 0.8], "2600 to 2800": [0.1, 0.0, 0.0, 0.01, 0.0], "2800 to 3000": [0.6, 0.0, 0.0, 0.01, 0.6], "3000 to 3200": [3.6, 0.003, 0.0, 0.01, 0.8], "3200 to 3400": [2.2, 0.001, 0.0, 0.01, 1.0], "3400 to 3600": [0.3, 0.0, 0.0, 0.01, 0.5], "3600 to 3800": [0.1, 0.0, 0.0, 0.01, 1.0]}}, "notes_on_the_results": {"remarks": ["1 of the 6 melts ended with crystallites or stacked layers, and is left out."]}, "run_times": ["r²SCAN+rVV10 relaxation, perturbation theory and Allen–Feldman sums in our DFT code, 4 runs (114 to 121 atoms): 348 to 463 s each on 16 vCPUs (AMD EPYC).", "r²SCAN+rVV10 relaxation, perturbation theory with a field and Allen–Feldman sums in our DFT code (115 atoms): 473 s on 16 vCPUs (AMD EPYC)."]}